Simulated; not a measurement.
{"film": "amorphous In–Zn oxide (In:Zn = 1:1)", "defect": "an oxygen vacancy", "method": "Plane-wave PAW DFT in VASP 6.6.1, with the potentials In_d, Ga_d_GW, Zn, O and H, at 450 eV, in a periodic amorphous cell of about 72 metal atoms, made self-consistent at the one k-point (¼, ¼, ¼). Each run begins with a rough one in PBEsol, which in a charged cell gives a BRMIX warning, as it starts from neutral atoms. Every run is a single point at a structure that r²SCAN relaxed in our DFT code, in a cell that a learned potential had quenched. A defect's structure is a minimum from a search about one site. It needn't be the lowest there, nor its charge the stable one. The cell has one defect for about 100 O, and a uniform background cancels any charge. Its O are matched to the perfect film's by the least movement, which also names any vacant site, and a distance from the defect is from the nearest of that site and its H. r²SCAN and LAK are meta-GGAs, and HSE06 is a screened hybrid. A shift is a core electron's binding energy, as XPS sees it, less its element's mean in the perfect cell. An initial-state shift has no hole, and is that of the depth of r²SCAN's 1s level, for the metals too. A shift with the hole comes from the cost in total energy of taking an electron from one atom's O 1s, In 3d, Ga 2p or Zn 2p shell and out of the cell, while the valence electrons relax, without spin, and the atoms and the other core electrons are held. That cost less the 1s level's depth is set against its mean over eight O, or two atoms of that metal, drawn at random from the perfect cell, and the difference is added to the initial-state shift. A defect's cell is aligned with the perfect one on the levels of the half of the atoms that lie furthest from the defect. The atoms described are any hydroxyl's O, the nearest metal to any H on metal and, where electrons are trapped, the nearby metal or pair of metals whose spheres gain most s electrons in r²SCAN. Beside an H, those must also match the metals that hold the electrons in our DFT code. If that leaves no O or no metal, the most changed one is added, which is that within 4 Å whose 1s level the defect moves most, up or down. In, Ga and Zn count as bonded to O within 2.65, 2.35 and 2.5 Å, and to H within 2.45, 2.2 and 2.25, and H to O within 1.3.", "film's_making": "The film is modelled by 7 cubic, periodic and stoichiometric cells of 162 atoms, with no surface and no hydrogen of their own. A learned potential cooled each from a melt, at 10 K/ps from 1,900 to 700 K, at no pressure. 5 more of this film's cells were dropped for beginning to crystallise. r²SCAN relaxed the cells to zero pressure, though a cube keeps a shear stress of about 1 GPa, and aged them: it put a vacancy (neutral, and +2) or a proton at each O, or a hydride beside each metal atom, relaxed, undid that and relaxed again, and kept any form that was over 0.04 eV lower with no O–O or metal–metal bond. A wider search can still find lower ones. A sputtered or ALD film isn't made so, and its structure may differ.", "known_errors": "An initial-state shift can have the wrong sign beside a defect: in our first 450 or so defects, r²SCAN's hole added 0.4 to 1.0 eV at a hydroxyl, and took 0.3 to 1.0 eV from a metal with trapped electrons, 0.2 ± 0.1 from a hydride's metal and 0.1 ± 0.2 from an O beside a vacancy. Beside a charged defect that was alone, with no free carriers, the shifts would be roughly 0.2 eV higher for each positive charge and lower for each negative one, which can be 100% of them, and that isn't added. The few drawn atoms leave the zero of the shifts with a hole unsure by about 0.04 eV, or 8% of a shift of 0.5 eV. In five defects' cells, a cutoff of 600 eV or four k-points moved r²SCAN's shifts by at most 0.01 eV, or 2% of their mean size. Between gases, such shifts were within about 5% of those of PySCF with all electrons, though each metal had only two or three gases. No larger cell was tried, and no second code has repeated a film.", "lab_check": "Against hydroxyls' measured O 1s shifts in eight crystalline hydroxides and oxyhydroxides, r²SCAN's were 14% (0.16 eV) off on average, mostly too small, which passes our bar of 25%. LAK's and HSE06's were 12% off. In amorphous InGaZnO₄, ZnGa₂O₄ and ZnAl₂O₄, seven separations of O 1s from a metal's line, less the same in that metal's own oxide, were 92% (0.23 eV) off in r²SCAN, which misses that bar, though the sources themselves scatter by 0.1 to 0.3 eV. The shifts of metal–metal bonds in GaSe and InSe had the right sign and were 33% too small, but are too few for a test. No shift at a vacancy or a hydride was checked.", "series": "XPS shifts: oxygen vacancies in amorphous In–Zn oxide (In:Zn = 1:1)", "cell": {"name": "cell 5, site 127", "atoms_with_no_defect": "In36 Zn36 O90", "side_Å": 12.79, "film's_density_g/cm³": 6.32}, "charge": "+2", "metals_about_the_vacant_site_in_the_perfect_film": "InZn2", "atoms_within_4_Å_of_the_defect_or_described_below,_by_their_numbers_in_this_cell,_xyz_in_Å": "the vacant site: 0.00 0.00 0.00; Zn 51: -0.88 1.52 -1.14; Zn 55: 0.58 -1.45 -1.45; O 152: 0.06 0.35 -2.25; In 12: 1.14 0.69 2.17; O 98: 0.44 -1.22 2.24; O 149: 2.11 -1.78 -0.23; O 124: 0.67 2.68 -0.88; O 110: -0.46 -2.85 -0.39; O 132: -2.48 -1.26 1.39; O 76: 2.71 1.17 1.00; O 151: -0.16 2.25 2.27; In 32: 0.97 -2.95 1.26; Zn 49: 3.46 -0.50 0.43; Zn 56: 0.95 2.21 -2.79; O 81: -2.51 2.39 -1.30; Zn 40: 2.50 2.77 -0.01; In 3: -1.39 -1.51 3.19; O 100: 0.83 -1.97 -3.33", "atoms": [{"line": "O 1s of atom 152", "is": "the most changed O within 4 Å", "neighbours_(and_how_many_O_each_metal_has)": "Zn at 1.87 Å (3 O), Zn at 1.94 Å (4 O), Zn at 2.03 Å (4 O), Zn at 2.14 Å (4 O)", "from_the_defect_Å": 2.28, "in_the_perfect_film": "Zn at 1.93 Å (4 O), Zn at 1.95 Å (4 O), Zn at 1.98 Å (4 O), In at 2.29 Å (6 O)", "moved_from_there_Å": 1.39, "initial-state_shift_in_r²SCAN_eV": 0.48, "of_which_the_change_from_the_perfect_film_eV": 0.85, "shift_with_the_hole_eV": {"r²SCAN": 0.6, "LAK": 0.6, "HSE06": 0.62}}, {"line": "Zn 2p of atom 51", "is": "the most changed metal within 4 Å", "neighbours": "O at 1.86, 1.87 and 1.95 Å; nearest metal Zn at 2.56 Å", "from_the_defect_Å": 2.09, "in_the_perfect_film": "O at 1.84, 1.98, 1.99 and 2.06 Å; nearest metal Zn at 2.80 Å", "moved_from_there_Å": 0.26, "initial-state_shift_in_r²SCAN_eV": 1.21, "of_which_the_change_from_the_perfect_film_eV": 1.45, "shift_with_the_hole_eV": {"r²SCAN": 1.03, "LAK": 1.01, "HSE06": 1.14}}], "other_atoms_within_4_Å": {"columns": "the atom (and its neighbours), its distance from the defect in Å, its initial-state shift in r²SCAN, and the change in that from the perfect film, in eV", "rows": ["Zn 55 (4 O) 2.13 0.22 0.51", "In 12 (4 O, was 5 O) 2.54 -0.04 0.11", "O 98 (In3, was In3Zn) 2.59 0.00 -0.06", "O 149 (InZn3) 2.77 0.13 0.15", "O 124 (InZn3) 2.90 0.06 0.39", "O 110 (In2Zn2) 2.91 0.27 0.20", "O 132 (In3) 3.11 -0.17 0.06", "O 76 (InZn2, was In2Zn2) 3.12 -0.11 -0.17", "O 151 (InZn2) 3.20 -0.12 0.24", "In 32 (5 O) 3.35 0.11 0.08", "Zn 49 (4 O) 3.52 -0.10 -0.28", "Zn 56 (4 O) 3.69 0.15 0.60", "O 81 (In3Zn) 3.70 0.92 0.58", "Zn 40 (4 O) 3.73 -0.15 -0.09", "In 3 (5 O, was 6 O) 3.79 0.07 -0.13", "O 100 (InZn3, was InZn2) 3.95 -0.22 -0.01"]}, "initial-state_shifts_in_r²SCAN_of_the_cell's_89_O": {"mean_change_from_the_perfect_film_of_the_10_within_4_Å_eV": 0.22, "greatest_eV": {"here": 0.92, "at_the_same_sites_in_the_perfect_film": 0.53}, "number_over_+0.8_eV": {"here": 1, "at_the_same_sites_in_the_perfect_film": 0}}, "rough_addition_to_the_shifts_beside_the_defect_if_it_were_alone,_with_no_background_or_free_carriers,_as_a_point_charge_in_the_film's_calculated_static_permittivity_eV": 0.36, "mean_seconds_for_one_hole_on_16_vCPUs,_with_the_last_two_starting_from_r²SCAN's_orbitals": {"the start in PBEsol": 176, "r²SCAN": 432, "LAK": 398, "HSE06": 1816}, "run_times": ["r²SCAN ground state, with core levels and field gradients, in VASP, 2 runs (161 to 162 atoms): 991 to 1,143 s each on 16 vCPUs (AMD EPYC).", "single points with a core hole in r²SCAN, then LAK, then HSE06, in VASP, 2 runs (161 atoms): 2,592 to 3,058 s each on 16 vCPUs (AMD EPYC, Intel Xeon).", "LAK ground state, with core levels and field gradients, in VASP (161 atoms): 1,256 s on 16 vCPUs (AMD EPYC).", "HSE06 ground state, with core levels and field gradients, in VASP (161 atoms): 1,953 s on 16 vCPUs (AMD EPYC)."]}